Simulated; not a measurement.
{"material": "amorphous SiO₂/largely crystalline HfO₂ with an oxide layer of 50% Lu and 50% P", "family": "dipole layers between amorphous silica and largely crystalline hafnia", "design": {"dopant": "P", "codopant": "Lu", "share": 50}, "added_cations_1e14_per_cm2": {"Lu": 3.63, "P": 3.63}, "method": "Learned potentials made this structure. NEP89 quenched the two films, and PET-MAD relaxed them, and then, with every mass set to 25 u, melted the middle of the stack at 5000 K, held it at 3200 K for 4.5 ps, cooled it to 1400 K in 9 ps and then to 100 K, and relaxed it. r²SCAN at 500 eV (PAW, Γ point, dipole correction) then relaxed it for up to 12 steps, towards 0.12 eV/Å. Atoms tagged 0 stayed where the potentials put them, and those tagged 2 moved as one body. The undoped stacks' and crystalline oxides' values were calculated beforehand in the DFT code, with the same PAW files. A threshold shift is the vacuum step of a blank, which is the same stack with a layer of HfO₂, less this stack's. In trials with P alone, no chain of bonds joined the silica to the hafnia in 3 of 16 cells. The shift of such a cell is that of two separate faces with the oxide between them, and not of a bonded gate stack.", "check_against_measurements": "This method missed its check: for six elements, differences between mean shifts were 0.32 V off, where 0.25 was allowed and predicting no change gives 0.44. That supports a large change's direction, and not its size. The other quantities are unchecked. No measured shift was compared for Lu. No measured shift was compared for P.", "limits": "There is no silicon channel, gate metal or fixed charge, and the layer was put at the interface by hand. The potentials have no explicit long-range electrostatics. PET-MAD's energies favour large dipoles more than r²SCAN's do, so it probably exaggerates differences between layers. The slab's free faces can set its gap. The melt's height is fixed by an assumed volume for each oxide, which the added thickness mostly repeats.", "note": "This is one small glass. Its step scatters from glass to glass by 0.6 to 1.2 V, depending on the layer, so only the mean of many is a prediction. A state's shares are as the DFT code divides it among the atoms, and another division would give other shares.", "zero_of_the_shifts": "The blank only adds HfO₂ to HfO₂, which should shift nothing, yet its vacuum step lies 0.26 ± 0.05 V from that of the stack with no layer, for an unknown cause. So the zero of these shifts is unsure by about that much, and those from the blank were mostly more negative than the measured ones.", "threshold_shift_of_all_cells_V": {"mean": -0.295, "standard_error": 0.094, "cells": 126, "mean_from_the_stack_with_no_layer": -0.034}, "r2SCAN": {"vacuum_step_hafnia_less_silica_eV": 0.426, "slab_gap_eV": 3.375, "highest_filled_state_shares": {"O": 0.95, "Si": 0.0, "Hf": 0.05, "Lu": 0.0, "P": 0.0}, "lowest_empty_state_shares": {"O": 0.64, "Si": 0.2, "Hf": 0.0, "Lu": 0.16, "P": 0.0}, "threshold_shift_V": -2.086, "largest_force_left_eV_per_angstrom": 0.115, "dopants": {"Lu": {"effective_coordination_number": 4.97, "oxygen_bond_angstrom": 2.183, "share_of_its_oxygens_on_Si": 0.35, "share_of_its_oxygens_on_Hf": 0.4}, "P": {"effective_coordination_number": 3.93, "oxygen_bond_angstrom": 1.536, "share_of_its_oxygens_on_Si": 0.25, "share_of_its_oxygens_on_Hf": 0.44}}, "Si_O_Si_bridges": 44, "oxygens_on_one_Si": 8, "O_O_bonds": 0}, "structure_from_the_learned_potentials": {"cell_angstrom": [10.5, 10.5, 30.0], "elements": "O O O O O O Si O O O O Si O Si O O O O O O Si Si O O O Si O O Si Si O O Si O O O Si Si O O O Si O Si O Si O O O O O Si Si Si O O Si Si O Si O Si O Si O O O Si O O O Si O Hf Hf O O Hf O Hf Hf O O Hf O O Hf O O O O O Hf Hf Hf O O O O O O Hf O Hf O O O Hf O Hf O Hf Hf Hf O O Hf O O O O O O Hf O O O O O O O O Hf O O O Hf Hf O O Hf Hf O O O O O Lu P O O O O P O O Lu Lu O O O O Lu P P O O O", "tags": "011100101001001010101011100101000010110010110100011001110010010011011101122211221122222221111111222122221222111221111121211112221121122121222111111111111111111111111111", "positions_angstrom": [[5.513, 0.102, 5.683], [9.703, 0.668, 9.971], [8.106, 6.123, 12.688], [6.127, 4.371, 12.197], [1.048, 9.253, 6.446], [4.401, 6.578, 8.571], [4.281, 3.781, 9.798], [0.268, 1.223, 5.642], [5.908, 1.516, 12.634], [9.171, 1.807, 7.628], [7.974, 6.078, 5.514], [5.236, 2.984, 12.439], [6.774, 4.021, 6.492], [9.333, 6.546, 8.255], [8.2, 0.687, 12.088], [2.059, 8.61, 8.76], [9.47, 9.019, 11.433], [5.366, 3.629, 8.574], [9.592, 6.61, 9.929], [2.837, 3.448, 9.133], [5.061, 7.683, 9.496], [8.251, 4.642, 6.292], [6.17, 6.832, 10.45], [0.115, 6.137, 12.447], [4.269, 5.199, 10.706], [6.03, 10.327, 8.697], [4.247, 4.987, 6.529], [6.374, 0.281, 10.198], [10.263, 1.562, 8.78], [2.416, 8.785, 10.31], [8.074, 7.434, 7.701], [4.642, 2.486, 6.275], [9.298, 1.867, 6.008], [9.106, 3.44, 5.57], [0.296, 0.624, 12.412], [2.879, 0.58, 6.182], [6.664, 0.359, 11.803], [9.447, 6.059, 13.555], [4.71, 0.629, 8.156], [7.489, 8.835, 5.587], [3.515, 2.774, 16.004], [4.408, 0.924, 6.566], [1.511, 7.623, 10.98], [1.828, 0.957, 11.965], [7.22, 0.104, 7.643], [5.47, 5.769, 11.667], [5.75, 8.758, 8.46], [9.016, 5.047, 7.682], [2.831, 7.26, 6.626], [1.737, 2.447, 11.276], [2.19, 10.269, 10.86], [1.318, 0.357, 6.562], [1.547, 7.996, 7.353], [1.496, 3.473, 10.066], [9.432, 7.474, 14.41], [1.245, 5.037, 10.414], [7.268, 7.373, 6.267], [4.265, 6.544, 6.949], [6.359, 9.259, 12.205], [5.257, 3.793, 6.961], [1.049, 0.831, 8.099], [5.669, 8.391, 13.503], [5.643, 7.14, 6.307], [7.098, 10.354, 6.032], [4.535, 2.721, 10.993], [4.01, 8.401, 10.482], [0.276, 7.023, 7.635], [9.592, 0.107, 11.49], [5.364, 6.887, 12.847], [0.182, 3.037, 9.268], [8.124, 0.929, 5.37], [0.529, 6.364, 10.922], [5.682, 1.821, 17.809], [0.433, 1.727, 24.2], [0.434, 6.982, 24.198], [5.686, 2.88, 24.621], [7.592, 9.704, 18.866], [6.002, 3.054, 19.411], [9.187, 8.131, 24.622], [9.184, 9.567, 23.094], [0.318, 8.619, 20.527], [9.111, 9.752, 21.026], [2.179, 8.129, 24.624], [7.433, 6.983, 24.203], [7.433, 0.478, 22.613], [3.933, 0.477, 22.611], [2.184, 4.316, 23.101], [5.684, 8.131, 24.63], [9.184, 5.689, 24.571], [5.419, 1.595, 20.591], [10.107, 1.536, 17.971], [9.532, 6.927, 20.348], [5.658, 8.383, 18.762], [2.149, 9.786, 17.994], [7.361, 0.29, 20.567], [7.121, 6.95, 18.897], [7.437, 3.204, 22.806], [3.934, 5.729, 22.616], [0.437, 5.72, 22.618], [4.862, 7.192, 20.181], [0.435, 3.194, 22.809], [3.933, 6.98, 24.202], [5.681, 0.44, 24.568], [2.183, 9.565, 23.093], [7.908, 1.99, 19.665], [0.434, 8.444, 22.799], [2.186, 5.687, 24.572], [5.685, 4.32, 23.097], [2.5, 5.721, 18.703], [3.813, 0.264, 20.458], [3.852, 9.378, 18.969], [5.683, 9.568, 23.098], [9.187, 4.318, 23.1], [7.771, 5.849, 20.417], [5.809, 4.544, 20.95], [9.274, 4.405, 20.746], [2.853, 6.412, 16.925], [5.705, 9.62, 20.843], [2.182, 2.876, 24.629], [7.514, 4.414, 18.849], [3.934, 3.203, 22.812], [2.322, 8.259, 16.786], [2.302, 4.472, 21.044], [3.957, 5.524, 20.243], [5.579, 1.122, 15.376], [9.183, 0.437, 24.566], [3.935, 8.451, 22.813], [0.433, 0.47, 22.614], [3.497, 5.193, 15.344], [0.641, 3.867, 18.912], [7.433, 5.73, 22.618], [2.674, 1.18, 19.083], [9.045, 10.334, 17.689], [9.184, 2.879, 24.626], [5.682, 5.689, 24.571], [2.139, 0.522, 16.489], [7.434, 1.734, 24.195], [0.718, 5.421, 20.31], [7.433, 8.451, 22.812], [2.182, 0.435, 24.565], [3.933, 1.73, 24.197], [9.294, 3.248, 18.73], [2.064, 9.747, 20.984], [4.787, 4.45, 18.629], [7.693, 0.955, 16.692], [0.234, 9.371, 18.614], [4.333, 3.376, 13.738], [8.008, 7.656, 11.364], [8.231, 7.882, 15.333], [1.626, 7.174, 20.489], [7.084, 8.377, 14.384], [8.799, 9.006, 16.162], [5.686, 9.883, 17.119], [4.286, 3.871, 15.273], [5.703, 4.132, 15.738], [9.248, 4.357, 16.952], [6.372, 5.534, 17.279], [3.641, 0.416, 14.949], [4.832, 7.046, 17.362], [0.815, 5.771, 16.343], [0.734, 3.303, 15.86], [2.842, 0.96, 13.158], [1.854, 2.47, 17.521], [6.152, 0.801, 16.744], [10.44, 4.575, 15.984], [4.453, 9.072, 14.181], [7.723, 6.696, 16.073], [9.735, 4.841, 14.568]]}, "structure_after_r2SCAN": {"cell_angstrom": [10.5, 10.5, 30.0], "elements": "O O O O O O Si O O O O Si O Si O O O O O O Si Si O O O Si O O Si Si O O Si O O O Si Si O O O Si O Si O Si O O O O O Si Si Si O O Si Si O Si O Si O Si O O O Si O O O Si O Hf Hf O O Hf O Hf Hf O O Hf O O Hf O O O O O Hf Hf Hf O O O O O O Hf O Hf O O O Hf O Hf O Hf Hf Hf O O Hf O O O O O O Hf O O O O O O O O Hf O O O Hf Hf O O Hf Hf O O O O O Lu P O O O O P O O Lu Lu O O O O Lu P P O O O", "tags": "011100101001001010101011100101000010110010110100011001110010010011011101122211221122222221111111222122221222111221111121211112221121122121222111111111111111111111111111", "positions_angstrom": [[5.513, 0.102, 5.683], [9.662, 0.685, 9.962], [8.047, 5.827, 12.502], [6.098, 4.209, 12.163], [1.048, 9.253, 6.446], [4.401, 6.578, 8.571], [4.284, 3.727, 9.784], [0.268, 1.223, 5.642], [5.884, 1.422, 12.608], [9.171, 1.807, 7.628], [7.974, 6.078, 5.514], [5.173, 2.847, 12.368], [6.774, 4.021, 6.492], [9.333, 6.546, 8.255], [8.182, 0.552, 12.112], [2.059, 8.61, 8.76], [9.468, 8.951, 11.311], [5.366, 3.629, 8.574], [9.594, 6.572, 9.914], [2.837, 3.448, 9.133], [5.087, 7.664, 9.507], [8.251, 4.642, 6.292], [6.204, 6.784, 10.426], [0.046, 6.08, 12.433], [4.304, 5.129, 10.678], [6.03, 10.327, 8.697], [4.247, 4.987, 6.529], [6.387, 0.216, 10.205], [10.263, 1.562, 8.78], [2.413, 8.732, 10.316], [8.074, 7.434, 7.701], [4.642, 2.486, 6.275], [9.298, 1.867, 6.008], [9.106, 3.44, 5.57], [0.272, 0.554, 12.37], [2.879, 0.58, 6.182], [6.642, 0.258, 11.819], [9.332, 5.752, 13.456], [4.71, 0.629, 8.156], [7.489, 8.835, 5.587], [3.338, 2.346, 15.772], [4.408, 0.924, 6.566], [1.508, 7.571, 10.983], [1.799, 0.895, 11.923], [7.22, 0.104, 7.643], [5.531, 5.642, 11.63], [5.75, 8.758, 8.46], [9.016, 5.047, 7.682], [2.831, 7.26, 6.626], [1.718, 2.392, 11.25], [2.155, 10.226, 10.804], [1.318, 0.357, 6.562], [1.547, 7.996, 7.353], [1.499, 3.454, 10.068], [9.221, 7.137, 14.349], [1.254, 5.007, 10.434], [7.268, 7.373, 6.267], [4.265, 6.544, 6.949], [6.295, 9.173, 12.226], [5.257, 3.793, 6.961], [1.049, 0.831, 8.099], [5.566, 8.245, 13.476], [5.643, 7.14, 6.307], [7.098, 10.354, 6.032], [4.532, 2.593, 10.899], [4.012, 8.361, 10.485], [0.276, 7.023, 7.635], [9.569, 0.037, 11.451], [5.372, 6.745, 12.794], [0.192, 3.037, 9.246], [8.124, 0.929, 5.37], [0.5, 6.326, 10.922], [5.434, 1.265, 17.629], [0.192, 1.069, 24.059], [0.192, 6.324, 24.058], [5.445, 2.222, 24.481], [7.282, 9.114, 18.756], [5.799, 2.472, 19.23], [8.946, 7.474, 24.482], [8.943, 8.909, 22.954], [0.077, 8.038, 20.388], [8.852, 9.129, 20.878], [1.937, 7.471, 24.484], [7.192, 6.325, 24.063], [7.192, -0.18, 22.473], [3.692, -0.18, 22.471], [1.942, 3.658, 22.961], [5.443, 7.473, 24.49], [8.943, 5.031, 24.431], [5.258, 1.0, 20.443], [9.984, 1.054, 17.794], [9.27, 6.318, 20.266], [5.381, 7.845, 18.67], [1.885, 9.38, 17.907], [7.085, -0.3, 20.446], [6.823, 6.367, 18.854], [7.196, 2.546, 22.666], [3.692, 5.071, 22.476], [0.195, 5.062, 22.478], [4.484, 6.634, 19.995], [0.194, 2.537, 22.669], [3.692, 6.322, 24.062], [5.439, -0.218, 24.428], [1.941, 8.907, 22.952], [7.745, 1.302, 19.389], [0.192, 7.786, 22.659], [1.945, 5.029, 24.432], [5.444, 3.662, 22.957], [2.322, 5.086, 18.521], [3.573, -0.262, 20.347], [3.648, 8.964, 18.782], [5.442, 8.91, 22.958], [8.946, 3.66, 22.96], [7.536, 5.232, 20.318], [5.582, 3.934, 20.8], [9.01, 3.763, 20.614], [2.6, 5.982, 16.834], [5.443, 9.011, 20.723], [1.94, 2.219, 24.489], [7.292, 3.827, 18.686], [3.693, 2.545, 22.672], [2.055, 7.829, 16.75], [2.051, 3.857, 20.897], [3.712, 4.908, 20.1], [5.477, 0.648, 15.192], [8.941, -0.221, 24.426], [3.693, 7.793, 22.673], [0.192, -0.188, 22.474], [3.206, 4.793, 15.25], [0.378, 3.382, 18.753], [7.191, 5.072, 22.478], [2.442, 0.746, 19.031], [8.796, 9.891, 17.722], [8.943, 2.221, 24.486], [5.44, 5.031, 24.43], [1.938, 0.135, 16.423], [7.193, 1.076, 24.055], [0.448, 4.831, 20.231], [7.192, 7.793, 22.672], [1.941, -0.223, 24.425], [3.691, 1.072, 24.057], [9.071, 2.706, 18.536], [1.842, 9.136, 20.814], [4.582, 3.851, 18.473], [7.515, 0.45, 16.586], [-0.015, 8.888, 18.534], [4.131, 3.216, 13.545], [7.967, 7.621, 11.521], [8.035, 7.507, 15.31], [1.363, 6.568, 20.302], [6.982, 8.18, 14.343], [8.647, 8.522, 16.233], [5.502, 9.345, 16.895], [4.053, 3.524, 15.112], [5.47, 3.767, 15.573], [9.027, 3.862, 16.754], [6.155, 5.049, 17.178], [3.445, 0.12, 14.907], [4.593, 6.537, 17.22], [0.536, 5.404, 16.253], [0.61, 2.946, 15.718], [2.83, 0.831, 13.089], [1.676, 2.071, 17.435], [5.976, 0.267, 16.576], [10.245, 4.17, 15.847], [4.247, 8.804, 14.049], [7.435, 6.291, 15.914], [9.6, 4.476, 14.392]]}, "run_times": ["melt and quench of 2 cells with the learned potential PET-MAD, 64 runs (168 atoms): 2,691 to 5,800 s each on 4 vCPUs (AMD EPYC, Intel Xeon).", "r²SCAN relaxation, 128 runs (168 atoms): 142 to 1,393 s each on 16 vCPUs (AMD EPYC, Intel Xeon).", "HSE06 single point, 4 runs (168 atoms): 432 to 876 s each on 16 vCPUs (AMD EPYC, Intel Xeon)."]}